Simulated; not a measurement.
{"formula": "Ti2CoNiIr2Ga2", "space_group": "P-4m2", "property": "magnetic ground state among collinear orders", "method": {"name": "r²SCAN", "program": "dft", "known_error": "On metals of V to Ni other than oxides and halides in our tests, it told rightly whether a magnet has a net moment or is an antiferromagnet in 82 of 96, made strong magnets' net moments 14% too large on average, and gave moments to 13 of 22 that have no magnetic order. Its competing phases and elements may have used any of our builds. Put on one zero, their energies agreed within 0.13 meV per atom in nine of ten, but about one magnetic run in fifty ended in another state."}, "notes": ["The moments are spins alone, and a site's is that within a sphere whose radius is about 0.4 of its atom's shortest bond.", "A label such as Ir2 counts that element's sites, in the structure's order.", "Plain r²SCAN's moments in the antiferromagnetic metals that we tested were about right where the measured ones are large, but 1 to 2 μB too high where those are about 2 μB or less. Plain r²SCAN also gives moments, small or large, to many metals that have no magnetic order."], "caution": "Some of these results are doubtful; see the notes after them.", "structure": {"cell": {"a": 4.248, "c": 6.004}, "sites": [["Ti", "2g", 0, 0.5, 0.2494], ["Co", "1a", 0, 0, 0], ["Ni", "1c", 0.5, 0.5, 0.5], ["Ir", "1b", 0.5, 0.5, 0], ["Ir", "1d", 0, 0, 0.5], ["Ga", "2g", 0, 0.5, 0.7504]], "relaxed_in": "r²SCAN", "starting_structure": "a calculated one from the Open Quantum Materials Database"}, "values": {"magnetic_order": "antiferromagnetic", "kind_of_order_is_decided_in_this_method": true, "net_moment_μB_per_formula_unit": 0.0, "site_moments_μB": {"Co": [1.54, -1.54], "Ir2": [0.08, -0.08]}, "list_of_orders": [{"order": "the ground state's order (spins opposed in all of the Co–Co pairs at 4.25 Å and none at 6.01 Å)", "energy_meV_per_magnetic_atom": -17.1}, {"order": "parallel spins", "energy_meV_per_magnetic_atom": 0}, {"order": "spins opposed in all of the Co–Co pairs at 4.25 Å and 1/3 at 6.01 Å", "energy_meV_per_magnetic_atom": 45}, {"order": "spins opposed in none of the Co–Co pairs at 4.25 Å and 1/3 at 6.01 Å", "energy_meV_per_magnetic_atom": 53}]}, "ground_state": {"method": "r²SCAN", "program": "dft", "energy_above_hull_meV_per_atom": 0}, "notes_on_the_results": {"notes": ["By their coarse meshes of k-points, the list's energies can be several meV off.", "Spins are opposed in all of the Co–Co pairs at 4.25 Å and in none at 6.01 Å. The spins form alternating (110) layers, 3.0 Å apart.", "This is the lowest state found from seven collinear starts. The list's distances and energies, per Co, are from rougher runs with fewer k-points, on the structure relaxed from parallel spins. With the full k-points, and relaxed only where that promised a gain, this state lies 16.0 meV per Co below parallel spins. Relaxing this order promised next to no gain, so its structure is the one to which the parallel start relaxed. The list leaves out further states, from +112 up.", "Its bands and formation energy have no values with spin–orbit coupling, since the further runs for that didn't find the crystal's magnetic state again.", "The sizes of their spin moments in μB with the coupling, and in brackets without it, are: Co 1.54 (1.54), Ni 0.00 (0.30), net 0.00 (0.52) per formula unit."]}}